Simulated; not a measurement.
{"formula": "BaSrMgSi2O7", "space_group": "P2_1", "property": "point defect", "of": {"defect": "P on Si's site", "site": ["Si", "2a", 0.4446, 0.4708, 0.6016]}, "method": {"name": "HSE06 supercell at one k-point, with the atoms held where r²SCAN left them after a search in PBEsol, and corrected for its size", "program": "VASP 6.6.1, with our DFT code for the band gap and the permittivities, and pydefect 0.10.1 for the correction"}, "notes": ["Only the nearest neighbours are listed, so longer bonds may be left out.", "The remaining notes are on the crystal's structure and ground state.", "The gap in r²SCAN is typically 20 to 30% too narrow, by our tests."], "caution": "Some of these results are doubtful; see the notes after them.", "structure": {"cell": {"a": 5.275, "b": 8.122, "c": 8.126, "beta": 90.91}, "sites": [["Ba", "2a", 0.0131, 0, 0.0881], ["Sr", "2a", 0.0042, 0.6662, 0.4162], ["Mg", "2a", 0.4979, 0.8335, 0.747], ["Si", "2a", 0.4446, 0.4708, 0.6016], ["Si", "2a", 0.4562, 0.1952, 0.8767], ["O", "2a", 0.2397, 0.6911, 0.1273], ["O", "2a", 0.2513, 0.9727, 0.4045], ["O", "2a", 0.2953, 0.4111, 0.4347], ["O", "2a", 0.3109, 0.0274, 0.8189], ["O", "2a", 0.3122, 0.642, 0.6613], ["O", "2a", 0.3357, 0.2551, 0.0503], ["O", "2a", 0.3492, 0.3333, 0.7404]], "relaxed_in": "r²SCAN", "starting_structure": "a calculated one from the Materials Project"}, "values": {"host_band_gap_eV": 6.3, "stable_charges": null, "transition_levels": [{"charges": "+1/-1", "above_valence_band_eV": null, "below_conduction_band_eV": null}]}, "ground_state": {"method": "r²SCAN", "program": "our DFT code", "energy_above_hull_meV_per_atom": 1, "magnetic_order": "none"}, "notes_on_the_results": {"notes": ["Charges from +1 to −1 were calculated, in a supercell of 48 atoms whose images lie 9.6 Å apart. There, at one mean-value k-point, away from Γ, VASP relaxed 13 defect structures with PBEsol, and then, with r²SCAN, the best at each charge that the defect held. A relaxation stops, often at its first step in the second functional, once it is predicted to gain under 4 meV more in the first or 8 meV in the second, and that gain is counted. One that runs out of steps may have up to 50 meV left. The size correction (after Kumagai and Oba) uses a static permittivity of 7.1 to 8.4 by axis. Of two sites it is on the one that is lowest at a charge of +1, by 0.03 eV in PBEsol. Its other charges were started only there, and on another site its levels may differ.", "VASP then ran HSE06 on three of the defect's structures and on the perfect cell, with the atoms held. Those are the states that were stable in r²SCAN or might become so, and the hybrid hasn't tested any other charge. The valence-band top is the perfect cell's highest level, moved by r²SCAN's step from its k-point to the true top, and the gap of 6.3 eV is HSE06's by our DFT code.", "As the Fermi level rises through the gap, the defect's charge seems to go from +1 to −1. (+1/−1) isn't settled: at a charge of 0, the study in r²SCAN, with self-interaction taken out, traps its electron, and the hybrid binds it less than that study does, and by under 0.6 eV if at all, on a structure from that study. Whatever that state's energy, the charges +1 and −1 cross 5.45 eV above the valence-band top and 0.84 eV below the conduction-band bottom, so the donor level is at least that deep. The charge of −1 may not be stable at all, since the state at a charge of 0 may lie lower.", "Counting from the valence-band top, the study from r²SCAN's energies, in the same gap, has (+1/0) at 5.25 eV; (0/−1) at 5.44 eV. That study's energy at a charge of 0 isn't plain r²SCAN's, whose self-interaction tends to spread a carrier. The trapped electron's energy is taken from its orbital, as calculated in the same structure without that carrier. Not all of that study's levels are settled.", "At a charge of +1, it has 4 O at 1.51 to 1.58 Å, where Si had 4 O at 1.61 to 1.67 Å. At a charge of −1, it has 3 O at 1.55 to 1.68 Å, where Si had 4 O at 1.61 to 1.67 Å (of which 1 O is now 3.66 Å away), and lies 0.9 Å off the site, and one O atom has moved 1.2 Å away from the defect's site.", "With self-interaction taken out, the study in r²SCAN traps an electron 1.05 eV from the conduction-band bottom, at a charge of 0. Methods can differ by half an eV or more on such a carrier, even on one structure.", "These further numbers aren't settled. A state at a charge of 0 isn't counted, since a carrier is bound less than in r²SCAN with its self-interaction taken out. If it is counted, then by HSE06's own states, at +1, 0 and −1, (+1/0) lies 0.06 eV inside the conduction band.", "HSE06 often makes so wide a gap too narrow, by a few tenths of an eV or, in the widest, by over 2 eV, so levels may lie further from one edge or both than is given, and one just inside the true gap may be missed."], "on_the_method": {"known_error": "Twenty donors' levels were 0.13 eV from measured ones on average, but the eight deeper than 0.1 eV were 0.3 off and the worst 1.2."}}, "run_times": {"this_property": ["Our DFT code, r²SCAN single point (24 atoms, 24 k-points): 21 s on 4 vCPUs (Intel Xeon).", "Our DFT code, HSE06 single point (24 atoms, 16 k-points): 82 s on 16 vCPUs (Intel Xeon).", "Our DFT code, r²SCAN single point with band energies (24 atoms, 54 k-points, bands at 4 k-points): 32 s on 4 vCPUs (Intel Xeon).", "Our DFT code, r²SCAN DFPT Γ-point phonons, permittivity and Born charges with their ground state (24 atoms, 24 k-points, further k-points of its own for the field's response): 59 s on 16 vCPUs (AMD EPYC).", "pydefect, finite-size charge corrections, 17 runs: 1 to 3 s each on 4 vCPUs, summing to 35 s.", "Its runs, timed or not, include those on the perfect crystal, and the semilocal search for the defect's structures."]}}